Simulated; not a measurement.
{"series": "The ions of HfBrX2, in the gas", "what_changes": "the ligand X", "about": "These values are gathered from the members' own records, and the series may have further members that aren't given here. A pair of members is compared in the methods that have both. The methods disagree on it if two put it in opposite orders, each by more than any stated margin, and it's otherwise too close to tell if one is within that margin. Signs are counted likewise. A percentage is null where the mean size is within the margin. Agreement between methods doesn't show that they're right.", "quantities": [{"quantity": "the vertical ionisation energy, in eV", "methods_and_checks": ["Single points in PySCF, in a triple-zeta basis with diffuse functions (quadruple zeta for CCSD(T)), on ωB97X-D3(BJ) structures, with a shared spin–orbit shift and, unless the value is vertical, zero-point energy. A member may never have been made. The check that follows covers only the members that are marked as within it. On 24 measured vertical ionisation energies of transition metals' compounds (d⁰ and d¹⁰ halides and oxides, metallocenes and two carbonyls), ωB97M-V is off by a mean of 0.22 eV (2.3%), which passes the limit of 5% that was set beforehand, as do its trends."], "members": [{"member": "HfCp2Br (X = Cp)", "ωB97M-V": 5.93, "PBE0-D3(BJ)": 5.95, "r²SCAN-D4": 6.04, "B2GP-PLYP-D3(BJ)": 5.88}, {"member": "HfCl2Br (X = Cl)", "ωB97M-V": 7.97, "PBE0-D3(BJ)": 7.97, "r²SCAN-D4": 8.01, "B2GP-PLYP-D3(BJ)": 7.91, "CCSD(T)": 7.93}, {"member": "HfBr(NMe2)2 (X = NMe2, dimethylamido)", "ωB97M-V": 6.14, "PBE0-D3(BJ)": 6.14, "r²SCAN-D4": 6.2, "B2GP-PLYP-D3(BJ)": 6.05}], "agreement": {"margin": 0.05, "all methods": {"on_each_member's_sign": {"agree": 3, "disagree": 0}, "on_each_pair's_order": {"agree": 3, "disagree": 0}}, "PBE0-D3(BJ) against ωB97M-V": {"on_each_member's_sign": {"agree": 3, "disagree": 0}, "on_each_pair's_order": {"agree": 3, "disagree": 0}, "mean_difference": 0.00667, "mean_absolute_difference_as_percent_of_the_mean_size": 0.1, "mean_absolute_difference_in_changes_between_members_as_percent_of_their_mean_size": 1.0}, "r²SCAN-D4 against ωB97M-V": {"on_each_member's_sign": {"agree": 3, "disagree": 0}, "on_each_pair's_order": {"agree": 3, "disagree": 0}, "mean_difference": 0.07, "mean_absolute_difference_as_percent_of_the_mean_size": 1.0, "mean_absolute_difference_in_changes_between_members_as_percent_of_their_mean_size": 3.4}, "B2GP-PLYP-D3(BJ) against ωB97M-V": {"on_each_member's_sign": {"agree": 3, "disagree": 0}, "on_each_pair's_order": {"agree": 3, "disagree": 0}, "mean_difference": -0.0667, "mean_absolute_difference_as_percent_of_the_mean_size": 1.0, "mean_absolute_difference_in_changes_between_members_as_percent_of_their_mean_size": 2.0}}}, {"quantity": "the adiabatic ionisation energy, in eV", "methods_and_checks": ["Single points in PySCF, in a triple-zeta basis with diffuse functions (quadruple zeta for CCSD(T)), on ωB97X-D3(BJ) structures, with a shared spin–orbit shift and, unless the value is vertical, zero-point energy. A member may never have been made. Each ion has the lowest form that any start reached. Other isomers weren't searched for, and may lie lower. The check that follows covers only the members that are marked as within it. On 23 measured adiabatic ionisation energies of transition metals' compounds (small oxides, carbonyls, Cp compounds and three monofluorides), ωB97M-V is off by a mean of 0.22 eV (2.9%), which passes the limit of 5% that was set beforehand, as do its trends."], "members": [{"member": "HfCp2Br (X = Cp)", "ωB97M-V": 5.9, "PBE0-D3(BJ)": 5.91, "r²SCAN-D4": 6.0, "B2GP-PLYP-D3(BJ)": 5.86}, {"member": "HfCl2Br (X = Cl)", "ωB97M-V": 7.72, "PBE0-D3(BJ)": 7.68, "r²SCAN-D4": 7.71, "B2GP-PLYP-D3(BJ)": 7.67, "CCSD(T)": 7.73}, {"member": "HfBr(NMe2)2 (X = NMe2, dimethylamido)", "ωB97M-V": 5.96, "PBE0-D3(BJ)": 5.95, "r²SCAN-D4": 5.97, "B2GP-PLYP-D3(BJ)": 5.88}], "agreement": {"margin": 0.05, "all methods": {"on_each_member's_sign": {"agree": 3, "disagree": 0}, "on_each_pair's_order": {"agree": 2, "disagree": 0, "too_close_to_tell": 1}}, "PBE0-D3(BJ) against ωB97M-V": {"on_each_member's_sign": {"agree": 3, "disagree": 0}, "on_each_pair's_order": {"agree": 2, "disagree": 0, "too_close_to_tell": 1}, "mean_difference": -0.0133, "mean_absolute_difference_as_percent_of_the_mean_size": 0.3, "mean_absolute_difference_in_changes_between_members_as_percent_of_their_mean_size": 2.7}, "r²SCAN-D4 against ωB97M-V": {"on_each_member's_sign": {"agree": 3, "disagree": 0}, "on_each_pair's_order": {"agree": 2, "disagree": 0, "too_close_to_tell": 1}, "mean_difference": 0.0333, "mean_absolute_difference_as_percent_of_the_mean_size": 0.6, "mean_absolute_difference_in_changes_between_members_as_percent_of_their_mean_size": 6.0}, "B2GP-PLYP-D3(BJ) against ωB97M-V": {"on_each_member's_sign": {"agree": 3, "disagree": 0}, "on_each_pair's_order": {"agree": 2, "disagree": 0, "too_close_to_tell": 1}, "mean_difference": -0.0567, "mean_absolute_difference_as_percent_of_the_mean_size": 0.9, "mean_absolute_difference_in_changes_between_members_as_percent_of_their_mean_size": 2.2}}}, {"quantity": "the adiabatic electron affinity, in eV", "methods_and_checks": ["Single points in PySCF, in a triple-zeta basis with diffuse functions (quadruple zeta for CCSD(T)), on ωB97X-D3(BJ) structures, with a shared spin–orbit shift and, unless the value is vertical, zero-point energy. A member may never have been made. Each ion has the lowest form that any start reached. Other isomers weren't searched for, and may lie lower. The check that follows covers only the members that are marked as within it. On 36 measured adiabatic electron affinities of transition metals' compounds (mostly oxides and carbonyls, with only two halides), ωB97M-V is off by a mean of 0.20 eV (9.8%), which passes the limit of 12% that was set beforehand, as do its trends."], "members": [{"member": "HfCp2Br (X = Cp)", "ωB97M-V": 0.46, "PBE0-D3(BJ)": 0.47, "r²SCAN-D4": 0.51, "B2GP-PLYP-D3(BJ)": 0.55}, {"member": "HfCl2Br (X = Cl)", "ωB97M-V": 1.35, "PBE0-D3(BJ)": 1.21, "r²SCAN-D4": 1.12, "B2GP-PLYP-D3(BJ)": 1.34, "CCSD(T)": 1.46}, {"member": "HfBr(NMe2)2 (X = NMe2, dimethylamido)", "ωB97M-V": 0.5, "PBE0-D3(BJ)": 0.39, "r²SCAN-D4": 0.33, "B2GP-PLYP-D3(BJ)": 0.51}], "agreement": {"margin": 0.05, "all methods": {"on_each_member's_sign": {"agree": 3, "disagree": 0}, "on_each_pair's_order": {"agree": 2, "disagree": 0, "too_close_to_tell": 1}}, "PBE0-D3(BJ) against ωB97M-V": {"on_each_member's_sign": {"agree": 3, "disagree": 0}, "on_each_pair's_order": {"agree": 2, "disagree": 0, "too_close_to_tell": 1}, "mean_difference": -0.08, "mean_absolute_difference_as_percent_of_the_mean_size": 11.3, "mean_absolute_difference_in_changes_between_members_as_percent_of_their_mean_size": 16.9}, "r²SCAN-D4 against ωB97M-V": {"on_each_member's_sign": {"agree": 3, "disagree": 0}, "on_each_pair's_order": {"agree": 2, "disagree": 0, "too_close_to_tell": 1}, "mean_difference": -0.117, "mean_absolute_difference_as_percent_of_the_mean_size": 19.5, "mean_absolute_difference_in_changes_between_members_as_percent_of_their_mean_size": 31.5}, "B2GP-PLYP-D3(BJ) against ωB97M-V": {"on_each_member's_sign": {"agree": 3, "disagree": 0}, "on_each_pair's_order": {"agree": 2, "disagree": 0, "too_close_to_tell": 1}, "mean_difference": 0.03, "mean_absolute_difference_as_percent_of_the_mean_size": 4.8, "mean_absolute_difference_in_changes_between_members_as_percent_of_their_mean_size": 11.2}}}, {"quantity": "the peak of the total cross section for ionisation by electrons, in Å²", "methods_and_checks": ["The binary-encounter-Bethe (BEB) model, on PySCF's Hartree–Fock orbitals with its threshold moved to DFT's ionisation energy, or on G₀W₀'s levels from ωB97X-D3(BJ). Both have core potentials beyond Ne. On 1 measured peak cross section of a transition metal's compound, BEB on Hartree–Fock's levels is off by 0.30 Å² (2.0%), but that is too few to judge."], "members": [{"member": "HfCp2Br (X = Cp)", "BEB on Hartree–Fock's levels": 30.0, "BEB on G₀W₀'s levels": 34.0}, {"member": "HfCl2Br (X = Cl)", "BEB on Hartree–Fock's levels": 13.8, "BEB on G₀W₀'s levels": 15.4}, {"member": "HfBr(NMe2)2 (X = NMe2, dimethylamido)", "BEB on Hartree–Fock's levels": 23.8, "BEB on G₀W₀'s levels": 27.0}], "agreement": {"BEB on G₀W₀'s levels against BEB on Hartree–Fock's levels": {"on_each_member's_sign": {"agree": 3, "disagree": 0}, "on_each_pair's_order": {"agree": 3, "disagree": 0}, "mean_difference": 2.93, "mean_absolute_difference_as_percent_of_the_mean_size": 13.0, "mean_absolute_difference_in_changes_between_members_as_percent_of_their_mean_size": 14.8}}}, {"quantity": "the mean static electronic polarisability, in Å³", "methods_and_checks": ["ωB97M-V without its VV10 term, in PySCF, with all electrons in x2c-TZVPPall and diffuse functions. The polarisability is the electronic part alone, from the dipole in small static fields. The check that follows covers only the members that are marked as within it. On 16 measured polarisabilities (of hydrides, halides, three metallocenes and OsO4), ωB97M-V is off by a mean of 0.31 Å³ (3.6%), which passes the limit of 6% that was set beforehand, as do its trends."], "members": [{"member": "HfCp2Br (X = Cp)", "ωB97M-V": 23.8}, {"member": "HfCl2Br (X = Cl)", "ωB97M-V": 13.7}, {"member": "HfBr(NMe2)2 (X = NMe2, dimethylamido)", "ωB97M-V": 21.3}]}]}